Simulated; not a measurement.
{"material": "amorphous SiO₂/largely crystalline HfO₂ with an oxide layer of La", "family": "dipole layers between amorphous silica and largely crystalline hafnia", "design": {"dopant": "La", "codopant": null, "share": 50}, "added_cations_1e14_per_cm2": {"La": 7.26}, "method": "Learned potentials made this structure. NEP89 quenched the two films, and PET-MAD relaxed them, and then, with every mass set to 25 u, melted the middle of the stack at 5000 K, held it at 3200 K for 4.5 ps, cooled it to 1400 K in 9 ps and then to 100 K, and relaxed it. r²SCAN at 500 eV (PAW, Γ point, dipole correction) then relaxed it for up to 12 steps, towards 0.12 eV/Å. Atoms tagged 0 stayed where the potentials put them, and those tagged 2 moved as one body. The undoped stacks' and crystalline oxides' values were calculated beforehand in the DFT code, with the same PAW files. A threshold shift is the vacuum step of a blank, which is the same stack with a layer of HfO₂, less this stack's.", "check_against_measurements": "This method missed its check: for six elements, differences between mean shifts were 0.32 V off, where 0.25 was allowed and predicting no change gives 0.44. That supports a large change's direction, and not its size. The other quantities are unchecked.", "limits": "There is no silicon channel, gate metal or fixed charge, and the layer was put at the interface by hand. The potentials have no explicit long-range electrostatics. PET-MAD's energies favour large dipoles more than r²SCAN's do, so it probably exaggerates differences between layers. The slab's free faces can set its gap. The melt's height is fixed by an assumed volume for each oxide, which the added thickness mostly repeats.", "note": "This is one small glass. Its step scatters from glass to glass by 0.6 to 1.2 V, depending on the layer, so only the mean of many is a prediction. A state's shares are as the DFT code divides it among the atoms, and another division would give other shares.", "zero_of_the_shifts": "The blank only adds HfO₂ to HfO₂, which should shift nothing, yet its vacuum step lies 0.26 ± 0.05 V from that of the stack with no layer, for an unknown cause. So the zero of these shifts is unsure by about that much, and those from the blank were mostly more negative than the measured ones.", "threshold_shift_of_all_cells_V": {"mean": -0.573, "standard_error": 0.06, "cells": 127, "mean_from_the_stack_with_no_layer": -0.309}, "r2SCAN": {"vacuum_step_hafnia_less_silica_eV": -0.671, "slab_gap_eV": 4.228, "highest_filled_state_shares": {"O": 0.94, "Si": 0.0, "Hf": 0.02, "La": 0.04}, "lowest_empty_state_shares": {"O": 0.4, "Si": 0.0, "Hf": 0.6, "La": 0.0}, "threshold_shift_V": -0.384, "largest_force_left_eV_per_angstrom": 0.098, "dopants": {"La": {"effective_coordination_number": 5.33, "oxygen_bond_angstrom": 2.4, "share_of_its_oxygens_on_Si": 0.23, "share_of_its_oxygens_on_Hf": 0.74}}, "Si_O_Si_bridges": 47, "oxygens_on_one_Si": 3, "O_O_bonds": 0}, "structure_from_the_learned_potentials": {"cell_angstrom": [10.5, 10.5, 30.0], "elements": "O Si O O O Si Si Si Si O O Si O O Si O O Si O O O Si O O O O O Si Si Si O O O O O Si O Si O Si O O O Si Si O O O Si Si O O Si O Si O O O O O O Si O O Si O O O O O O Si Hf O O Hf O Hf O Hf O O Hf O Hf O O O O O Hf Hf Hf O O Hf O O O Hf O Hf O Hf O O O O Hf Hf Hf Hf O Hf O O O Hf O O O O O Hf O Hf O O O O Hf O O O O Hf O O O O O Hf O O La La La O O O La O O La O O O O O La O La O La", "tags": "00010110100001111010110111100011010001011100000110011110100001100101011122221121112222111111222122112222111122111222211221212211111221112122221111111111111111111111", "positions_angstrom": [[9.705, 2.914, 5.568], [5.353, 4.503, 6.979], [2.316, 9.972, 6.093], [6.127, 3.677, 10.876], [0.91, 6.389, 7.909], [0.063, 7.29, 11.267], [5.165, 10.492, 11.94], [0.956, 6.766, 6.309], [2.082, 6.848, 13.24], [6.154, 0.969, 8.174], [7.594, 1.298, 6.006], [10.492, 2.656, 8.718], [0.578, 3.699, 7.623], [7.552, 8.417, 10.949], [4.911, 2.668, 11.163], [10.214, 8.744, 11.763], [2.138, 10.007, 10.432], [9.18, 1.547, 6.345], [5.292, 10.078, 10.385], [6.654, 5.392, 6.6], [1.091, 3.677, 12.015], [2.25, 9.736, 12.018], [1.204, 1.643, 9.096], [1.056, 0.002, 12.793], [7.735, 7.829, 13.744], [5.58, 1.56, 12.175], [1.317, 7.22, 10.247], [7.882, 5.614, 7.605], [3.874, 9.891, 6.629], [2.011, 6.292, 9.094], [0.494, 6.55, 12.707], [6.525, 6.2, 10.327], [5.508, 2.968, 6.462], [2.855, 5.649, 12.469], [10.183, 0.298, 5.995], [0.75, 9.684, 6.558], [4.953, 0.424, 5.927], [7.831, 7.128, 9.977], [9.308, 1.839, 7.943], [2.424, 4.422, 11.508], [10.083, 0.186, 10.362], [3.633, 3.376, 11.774], [0.666, 5.363, 5.486], [6.073, 1.426, 6.609], [3.725, 6.947, 6.792], [9.153, 5.271, 6.76], [5.13, 4.514, 8.6], [2.314, 4.907, 9.934], [10.054, 3.159, 11.736], [10.303, 4.247, 6.302], [4.221, 5.457, 6.334], [9.908, 3.252, 10.105], [0.94, 0.104, 9.498], [8.548, 10.173, 12.723], [6.329, 4.722, 9.687], [3.804, 10.355, 8.194], [9.801, 1.66, 12.35], [2.442, 7.147, 5.856], [4.506, 8.368, 6.555], [0.769, 9.697, 8.192], [0.193, 8.203, 6.092], [7.558, 8.876, 12.528], [6.083, 9.553, 12.844], [7.91, 7.113, 8.256], [4.909, 0.551, 9.143], [2.507, 8.23, 12.479], [7.689, 4.542, 8.826], [4.379, 1.904, 9.842], [3.37, 6.848, 8.388], [3.644, 10.468, 12.528], [9.263, 6.578, 10.567], [10.042, 10.478, 11.995], [0.848, 6.532, 24.075], [0.839, 2.529, 22.507], [0.847, 5.055, 22.691], [4.345, 1.278, 24.088], [9.443, 3.266, 20.747], [2.432, 10.274, 18.823], [2.597, 5.381, 24.507], [0.816, 2.438, 20.265], [2.474, 1.095, 20.532], [0.789, 8.919, 18.661], [6.095, 3.941, 22.981], [6.097, 0.129, 24.514], [0.844, 1.274, 24.087], [7.843, 10.308, 22.693], [6.382, 6.915, 20.107], [0.73, 1.146, 18.662], [8.137, 0.339, 19.452], [10.353, 5.23, 15.941], [7.42, 8.298, 15.89], [4.113, 2.245, 20.319], [7.846, 6.53, 24.078], [4.342, 7.778, 22.5], [0.845, 10.31, 22.686], [4.082, 3.108, 17.003], [2.594, 2.571, 24.462], [7.841, 2.531, 22.502], [2.564, 8.814, 20.746], [7.877, 8.764, 20.103], [6.098, 7.82, 24.455], [7.845, 1.279, 24.086], [4.346, 10.306, 22.698], [2.595, 3.939, 22.986], [8.207, 5.055, 18.577], [5.319, 4.566, 16.481], [6.079, 9.235, 20.894], [1.118, 6.321, 19.436], [6.095, 9.192, 22.983], [9.594, 9.195, 22.972], [7.177, 4.338, 16.96], [2.58, 4.969, 19.13], [5.837, 1.341, 20.283], [4.346, 6.525, 24.082], [2.589, 7.823, 24.453], [9.588, 2.575, 24.464], [7.841, 7.78, 22.493], [0.66, 7.951, 20.403], [3.817, 6.583, 19.066], [9.596, 5.386, 24.505], [4.345, 5.054, 22.692], [7.229, 2.613, 18.18], [9.596, 7.826, 24.442], [4.53, 7.97, 20.299], [4.342, 2.527, 22.502], [2.594, 9.192, 22.978], [2.68, 4.746, 17.151], [2.38, 6.987, 14.782], [0.909, 3.75, 18.818], [2.641, 2.348, 15.781], [7.693, 5.556, 20.391], [9.597, 0.131, 24.503], [6.096, 5.379, 24.506], [9.677, 9.29, 20.927], [9.923, 1.426, 15.685], [7.621, 2.22, 20.134], [2.591, 0.129, 24.506], [7.633, 6.274, 16.21], [7.845, 5.058, 22.69], [0.848, 7.78, 22.489], [6.092, 2.572, 24.457], [9.594, 3.943, 22.986], [6.48, 3.951, 20.833], [3.794, 1.355, 18.336], [9.01, 5.647, 14.19], [3.646, 7.346, 16.721], [3.481, 0.379, 15.158], [8.043, 3.676, 15.349], [2.497, 3.723, 20.866], [7.709, 8.588, 18.111], [8.109, 1.612, 14.399], [4.28, 9.227, 18.79], [7.612, 10.364, 15.988], [9.841, 6.631, 17.641], [9.482, 8.295, 16.115], [9.022, 4.03, 12.588], [9.16, 7.0, 20.147], [5.403, 8.616, 16.097], [2.558, 9.739, 16.807], [0.651, 3.192, 16.547], [5.21, 1.601, 16.06], [9.689, 10.316, 17.336], [4.268, 3.729, 18.989], [6.023, 0.252, 17.885]]}, "structure_after_r2SCAN": {"cell_angstrom": [10.5, 10.5, 30.0], "elements": "O Si O O O Si Si Si Si O O Si O O Si O O Si O O O Si O O O O O Si Si Si O O O O O Si O Si O Si O O O Si Si O O O Si Si O O Si O Si O O O O O O Si O O Si O O O O O O Si Hf O O Hf O Hf O Hf O O Hf O Hf O O O O O Hf Hf Hf O O Hf O O O Hf O Hf O Hf O O O O Hf Hf Hf Hf O Hf O O O Hf O O O O O Hf O Hf O O O O Hf O O O O Hf O O O O O Hf O O La La La O O O La O O La O O O O O La O La O La", "tags": "00010110100001111010110111100011010001011100000110011110100001100101011122221121112222111111222122112222111122111222211221212211111221112122221111111111111111111111", "positions_angstrom": [[9.705, 2.914, 5.568], [5.353, 4.503, 6.979], [2.316, 9.972, 6.093], [6.091, 3.698, 10.884], [0.91, 6.389, 7.909], [0.036, 7.309, 11.228], [5.128, 10.511, 11.917], [0.956, 6.766, 6.309], [2.015, 6.849, 13.193], [6.154, 0.969, 8.174], [7.594, 1.298, 6.006], [10.492, 2.656, 8.718], [0.578, 3.699, 7.623], [7.524, 8.479, 10.846], [4.874, 2.684, 11.148], [10.192, 8.761, 11.726], [2.123, 10.003, 10.407], [9.18, 1.547, 6.345], [5.28, 10.077, 10.373], [6.654, 5.392, 6.6], [1.038, 3.699, 12.005], [2.218, 9.725, 11.988], [1.204, 1.643, 9.096], [1.031, -0.001, 12.762], [7.664, 7.829, 13.59], [5.545, 1.574, 12.159], [1.299, 7.234, 10.219], [7.882, 5.614, 7.605], [3.874, 9.891, 6.629], [2.011, 6.292, 9.094], [0.45, 6.543, 12.643], [6.515, 6.214, 10.313], [5.508, 2.968, 6.462], [2.825, 5.649, 12.459], [10.183, 0.298, 5.995], [0.75, 9.684, 6.558], [4.953, 0.424, 5.927], [7.812, 7.15, 9.951], [9.308, 1.839, 7.943], [2.382, 4.424, 11.506], [10.055, 0.193, 10.325], [3.586, 3.371, 11.758], [0.666, 5.363, 5.486], [6.073, 1.426, 6.609], [3.725, 6.947, 6.792], [9.153, 5.271, 6.76], [5.13, 4.514, 8.6], [2.293, 4.906, 9.927], [10.01, 3.167, 11.697], [10.303, 4.247, 6.302], [4.221, 5.457, 6.334], [9.899, 3.276, 10.068], [0.924, 0.108, 9.492], [8.507, 10.204, 12.64], [6.327, 4.729, 9.689], [3.804, 10.355, 8.194], [9.792, 1.669, 12.301], [2.442, 7.147, 5.856], [4.506, 8.368, 6.555], [0.769, 9.697, 8.192], [0.193, 8.203, 6.092], [7.52, 8.917, 12.428], [6.059, 9.582, 12.8], [7.91, 7.113, 8.256], [4.909, 0.551, 9.143], [2.483, 8.222, 12.436], [7.689, 4.542, 8.826], [4.37, 1.909, 9.824], [3.37, 6.848, 8.388], [3.608, 10.468, 12.479], [9.229, 6.591, 10.555], [10.017, 10.495, 11.963], [0.66, 6.589, 23.838], [0.652, 2.586, 22.269], [0.66, 5.112, 22.454], [4.158, 1.335, 23.85], [9.262, 3.305, 20.507], [2.251, 10.318, 18.618], [2.41, 5.438, 24.27], [0.635, 2.489, 20.029], [2.307, 1.147, 20.309], [0.61, 8.97, 18.451], [5.907, 3.998, 22.744], [5.91, 0.186, 24.276], [0.656, 1.331, 23.849], [7.656, 10.365, 22.455], [6.207, 6.982, 19.886], [0.57, 1.202, 18.436], [7.939, 0.394, 19.207], [10.211, 5.281, 15.719], [7.268, 8.346, 15.73], [3.935, 2.302, 20.09], [7.658, 6.587, 23.84], [4.154, 7.835, 22.262], [0.658, 10.367, 22.448], [3.94, 3.195, 16.771], [2.407, 2.628, 24.224], [7.653, 2.588, 22.264], [2.382, 8.876, 20.521], [7.698, 8.815, 19.881], [5.91, 7.878, 24.217], [7.657, 1.336, 23.848], [4.159, 10.363, 22.461], [2.408, 3.996, 22.748], [8.025, 5.125, 18.368], [5.149, 4.69, 16.272], [5.898, 9.299, 20.654], [0.964, 6.388, 19.196], [5.908, 9.25, 22.745], [9.407, 9.252, 22.734], [7.001, 4.412, 16.755], [2.399, 5.007, 18.909], [5.656, 1.402, 20.073], [4.158, 6.582, 23.845], [2.402, 7.88, 24.215], [9.4, 2.632, 24.226], [7.654, 7.838, 22.255], [0.478, 8.002, 20.179], [3.658, 6.603, 18.914], [9.409, 5.443, 24.268], [4.157, 5.111, 22.454], [7.018, 2.688, 17.968], [9.408, 7.883, 24.205], [4.35, 8.033, 20.09], [4.154, 2.584, 22.265], [2.406, 9.249, 22.74], [2.519, 4.806, 16.942], [2.244, 7.007, 14.734], [0.718, 3.81, 18.591], [2.516, 2.432, 15.538], [7.511, 5.622, 20.172], [9.409, 0.188, 24.266], [5.908, 5.436, 24.268], [9.496, 9.354, 20.69], [9.761, 1.482, 15.501], [7.435, 2.276, 19.909], [2.403, 0.186, 24.269], [7.469, 6.325, 16.015], [7.657, 5.115, 22.452], [0.66, 7.837, 22.251], [5.905, 2.629, 24.219], [9.406, 4.0, 22.749], [6.293, 4.013, 20.601], [3.627, 1.406, 18.086], [8.843, 5.683, 14.012], [3.55, 7.384, 16.597], [3.346, 0.415, 15.038], [7.87, 3.737, 15.155], [2.314, 3.773, 20.633], [7.528, 8.618, 17.89], [7.912, 1.65, 14.267], [4.099, 9.256, 18.556], [7.452, 10.411, 15.772], [9.696, 6.666, 17.439], [9.326, 8.339, 15.914], [8.903, 4.024, 12.444], [8.995, 7.052, 19.936], [5.251, 8.715, 15.898], [2.346, 9.78, 16.614], [0.512, 3.241, 16.316], [5.104, 1.718, 15.831], [9.548, 10.358, 17.119], [4.097, 3.78, 18.76], [5.856, 0.31, 17.687]]}, "run_times": ["melt and quench of 2 cells with the learned potential PET-MAD, 64 runs (164 atoms): 2,375 to 5,383 s each on 4 vCPUs (AMD EPYC, Intel Xeon).", "r²SCAN relaxation, 128 runs (164 atoms): 133 to 978 s each on 16 vCPUs (AMD EPYC, Intel Xeon).", "HSE06 single point, 4 runs (164 atoms): 462 to 799 s each on 16 vCPUs (AMD EPYC, Intel Xeon)."]}